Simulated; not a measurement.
{"formula": "CaMoO4", "space_group": "I4_1/a", "property": "the elastic constants, and the bulk, shear and Young's moduli", "method": {"name": "small strains, starting from the crystal as relaxed in optB88-vdW", "program": "VASP 6.6.1", "run_in": "optB88-vdW", "as_run": ["VASP strained the relaxed crystal, in optB88-vdW."], "in_general": "The cell is strained slightly along each independent direction, its atoms are relaxed, and the elastic constants are read from the stresses, in the ground state's own method and magnetic order. The moduli are Hill's means for a dense polycrystal at 0 K. They say how a perfect crystal gives at first, and nothing of when it yields or breaks. Our DFT code, VASP or ABINIT gives the forces and stresses, and our own scripts fit the constants to them. Outside our DFT code they also relax the atoms, and they correct VASP's stress for its cutoff."}, "notes": ["VASP strained the relaxed crystal, in optB88-vdW."], "values": {"bulk_modulus_in_GPa": 83, "shear_modulus_in_GPa": 39, "Young's_modulus_in_GPa": 102}, "structure": {"origin_choice": 2, "cell": {"a": 5.238, "c": 11.417}, "sites": [["Ca", "4a", 0, 0.25, 0.125], ["Mo", "4b", 0, 0.25, 0.625], ["O", "16f", 0.1509, 0.0058, 0.71]], "relaxed_in": "optB88-vdW", "starting_structure": "a measured one from the Crystallography Open Database"}, "notes_on_the_results": {"notes": ["Elastic constants in GPa (atoms relaxed under strains of about 1%, x along a and y in the plane of a and b): C₁₁ = 147, C₁₂ = 63.6, C₁₃ = 50.2, C₃₃ = 128, C₄₄ = 35.8, C₆₆ = 44.2, C₁₆ = −14.4.", "A polycrystal, by Hill's mean: bulk modulus 82.9 GPa, shear modulus 39.2 GPa, Young's modulus 102 GPa, Poisson's ratio 0.30."]}, "run_times": {"this_calculation": ["The learned potential PET-OMat, finite-difference Hessian to precondition DFT's relaxation, 5 runs (12 atoms): 10 to 14 s each on 4 vCPUs, summing to 57 s.", "VASP, optB88-vdW relaxation in a fixed cell for the elastic constants, 5 runs (12 atoms, 128 k-points): from 2.0 min (2 steps) to 10 min (4 steps) on 16 vCPUs (AMD EPYC), summing to 28 min.", "Together these used 7.6 vCPU-hours."]}}